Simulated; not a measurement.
{"step": "Rh(C2H4)2(acac)* → Rh(CH3C(O)CHC(CH2)O)(C2H4)2* + H*", "covered_by": "Zn*, 25 in the cell, or 15.9 a nm²", "abbreviations": {"acac": "acetylacetonate, C5H7O2"}, "face": "Rh(111)", "about": "Part of a network of reactions for the thermal atomic layer deposition of Rh on itself. The slab was cut from the crystal at rev-vdW-DF2's lattice (a = 3.811 Å), and is 6.6 Å thick, with its lowest 50% of atoms held. In rev-vdW-DF2's tests of this slab with Cl, CO and an adatom, a finer k-mesh than the energies' moved an energy of adsorption by up to 0.01 eV (0.6%), a wider cell (where the site was the same) by 0.04 eV (2.1%), and more held layers by 0.06 eV (3.0%), where the percentages are of those energies' mean size. The clean slab has no moment in rev-vdW-DF2, but r²SCAN+rVV10 has a magnetic state that is 3 meV an atom lower, which isn't used.", "method": "Plane-wave PAW DFT in our DFT code. rev-vdW-DF2 made the structures and vibrations, from starts that learned potentials proposed, and r²SCAN+rVV10, optB88-vdW and RPBE are single points on those structures. optB88-vdW is close kin to rev-vdW-DF2, so their agreement shows little. RPBE has no dispersion, so it binds large fragments too weakly, to the slab and to each other. A star marks what is adsorbed. Energies are electronic, with no zero-point energy unless they say so. PET-MAD ran with D3 dispersion. The slab is Rh100, with its lowest 50 atoms held, in a cell of 1.57 nm² by 27.5 Å, with a dipole correction. Its k-mesh is 2×2 shifted for structures and 3×3 for energies, which are extrapolated from a Gaussian smearing of 0.2 eV. Each energy had a search for lower electronic states. rev-vdW-DF2's also tested for a magnet, and the other methods have spin only where it found one. In a bond or a structure the slab's atoms are marked (s) and the layer's (l), and z is from the slab's highest atom under the layer alone. Atoms count as bonded within 1.22 times the sum of their covalent radii plus 0.1 Å, and hollows of different stacking aren't told apart. Wavenumbers are with the slab held still, so by the reduced mass the stretch of a bond to one of its atoms is too low, by up to about half where that atom is much the lighter. The layer is held still too, so the stretch of a heavy atom's bond to one of its light atoms can be several times too low. The layer serves as the surface. Its atoms stay near their places in the lowest arrangement found in which all touch the slab, and none of the slab's moves by over about 1.8 Å. Each energy is taken against that layer alone. Whatever the equation names is added to the whole layer. Whether such a layer would form, or last at a process's temperature, isn't tested here. Each reactant and product is at its lowest found, in a cell of its own with the whole layer.", "the_layer_alone_in_rev-vdW-DF2": {"copies_by_their_bonds": {"Zn to 3 Rh": 25}, "contacts_of_bonding_length_between_copies": {"Zn–Zn": 75}}, "search": "The learned potential PET-MAD began 18 scans and 40 guesses with the bonds half made, and refined the lowest. DFT tried 2 of its lowest paths, and a lower one may exist. Moves between sites are taken to be faster than the step.", "known_errors": ["Against 15 barriers of small molecules on Ru, Rh, Ir and NiAl, derived from measurements (three are those of functionals that match molecular beams, one of them RPBE), the mean absolute error was 0.41 eV (46% of the mean size) in rev-vdW-DF2, 0.50 (55%) in r²SCAN+rVV10, 0.35 (39%) in optB88-vdW and 0.16 (18%) in RPBE. On average rev-vdW-DF2 put the 7 from the gas 0.56 eV (77%) too low, the 5 splittings on the surface 0.29 eV (31%) too low and the 3 recombinations 0.28 eV (22%) too high. In rev-vdW-DF2, 29 differences between them of over 0.2 eV (0.87 on average) were 58% off, and 86% had the right sign. So rev-vdW-DF2 missed our pass mark (0.2 eV and 25%, with differences under 50% off and 85% right in sign). RPBE met it. Trends between faces are barely tested. No measured case had a halogen, a precursor or a large ligand, or was on Mo or a silicide.", "In all 26 whole reactions that were checked against tabulated enthalpies (of metal halides, carbonyls and RuO₄), all four methods put the way from the gaseous precursor to the film too far uphill, by a mean 1.6 to 1.9 eV a molecule (47% to 57% of the mean size). Their spread doesn't show this error, and how it's shared among the steps is unknown.", "That check is of clean faces. Among spectators only two values were checked, water's binding among O on Ru and CO's barrier to burning among O on Rh (with 0.44 of a layer, against the measured 0.5), and the mean absolute error was 0.18 eV (20% of the mean size) in rev-vdW-DF2, 0.33 (37%) in r²SCAN+rVV10, 0.18 (21%) in optB88-vdW and 0.27 (30%) in RPBE. These are too few for a pass.", "A lower arrangement may exist. A fragment that is no step's reactant has seldom had such a start.", "Of 161 random states and tops on covered faces, a search twice as long from another seed found one lower by over 0.1 eV for 29 (18%), by 1.12 eV at most, and only a higher one for 25. It found one for 1 of the 2 that had none.", "In 14 random cases with no spin in the narrower cells, VASP's r²SCAN+rVV10 gave the saddles' heights over their two ends within 0.008 eV of this program's on average (1.0% of their mean size), and 0.04 eV at worst."], "outcome": "The top is a saddle that was converged on DFT's forces, with a negative curvature along its mode. DFT relaxations from its two sides gave the structures before and after it. Those could stop at 0.05 eV/Å, so either may be a shelf and no true minimum.", "top_above_the_reactants_eV": {"covered": {"rev-vdW-DF2": 1.51, "r²SCAN+rVV10": 1.31, "optB88-vdW": 1.52, "RPBE": 2.46, "range": "1.15 eV, 68% of their mean size (0.21 eV without RPBE)"}, "clean": {"rev-vdW-DF2": 0.45, "r²SCAN+rVV10": 0.39, "optB88-vdW": 0.54, "RPBE": 0.55}}, "top_above_the_free_molecule_eV": {"covered": {"rev-vdW-DF2": 0.71, "r²SCAN+rVV10": 0.31, "optB88-vdW": 0.5, "RPBE": 2.92, "range": "2.61 eV, 235% of their mean size (0.40 eV without RPBE)", "signs": "agree"}, "clean": {"rev-vdW-DF2": -2.02, "r²SCAN+rVV10": -2.73, "optB88-vdW": -1.94, "RPBE": 1.02}}, "rise_of_the_top_from_the_clean_face_eV": {"rev-vdW-DF2": 2.73, "r²SCAN+rVV10": 3.04, "optB88-vdW": 2.43, "RPBE": 1.9, "range": "1.14 eV, 45% of their mean size (0.61 eV without RPBE)", "signs": "agree"}, "rates": {"about": "By transition-state theory, at kT/h over the highest in free energy of the top and the two sides, with no tunnelling, diffusion or count of equivalent paths. Where two fragments meet, a constant is per site, and is to be multiplied by both coverages. The adsorbate's atoms vibrate harmonically on a rigid slab, with imaginary modes and those under 50 cm⁻¹ raised to that, which understates the entropy of what is loosely bound. They leave out the layer's own vibrations and the entropy of its arrangements. The products apart have no energy here, so no rise to them is counted.", "°C": [200, 300, 400], "forward": {"rev-vdW-DF2_zero_point_change_to_the_top_eV": -0.22, "rev-vdW-DF2_prefactor_over_the_top_at_300_°C_per_s": "4.5e+11", "log10_rate_constant_per_s": {"rev-vdW-DF2": [-2.1, 0.3, 2.1], "r²SCAN+rVV10": [-0.1, 2.0, 3.5], "optB88-vdW": [-2.3, 0.2, 1.9], "RPBE": [-12.3, -8.1, -5.1], "range": [12.2, 10.1, 8.6], "range_without_RPBE": [2.2, 1.8, 1.6]}}, "from_the_gas": {"about": "Of an ideal gas that is trapped at every collision, and then either leaves or takes this step, on 15 sites a nm².", "collisions_per_site_and_s_at_10_Pa": [5000.0, 4600.0, 4200.0], "log10_chance_per_collision": {"rev-vdW-DF2": [-12.2, -11.1, -10.2], "r²SCAN+rVV10": [-8.0, -7.6, -7.2], "optB88-vdW": [-10.0, -9.2, -8.6], "RPBE": [-35.8, -30.6, -26.8], "range": [27.8, 23.0, 19.6], "range_without_RPBE": [4.2, 3.5, 3.0]}}}, "in_rev-vdW-DF2": {"apart": {"Rh(C2H4)2(acac)*": "no bond to the slab"}, "along_the_path": {"before": {"eV_against_the_top_on_the_structures_mesh": -1.49, "parting_C14–H16_Å": 1.1, "bonded": "no bond to the slab"}, "top": {"eV_against_the_top_on_the_structures_mesh": 0.0, "parting_C14–H16_Å": 2.02, "bonded": "Rh to 1 Zn; H to 1 Zn; O to 1 Zn (×2)"}, "after": {"eV_against_the_top_on_the_structures_mesh": -0.53, "parting_C14–H16_Å": 2.95, "bonded": "C to 1 Zn; H to 2 Zn; O to 1 Zn"}}, "at_the_top": {"bonds_to_the_slab_Å": {"Rh1–Zn(l)": [2.84], "H16–Zn(l)": [1.61], "O19–Zn(l)": [2.07], "O27–Zn(l)": [2.14]}, "own_bonds_Å": {"Rh1–C2": 2.16, "Rh1–C5": 2.12, "C2–C5": 1.4, "Rh1–C8": 2.15, "Rh1–C11": 2.11, "C8–C11": 1.4, "C14–C18": 1.36, "Rh1–O19": 2.12, "C18–O19": 1.36, "C18–C20": 1.44, "C20–C22": 1.37, "C22–C23": 1.5, "Rh1–O27": 2.11, "C22–O27": 1.35}, "bader_charge_e": -0.8, "bader_charges_e": {"Rh1": 0.62, "C2": -0.09, "C5": -0.07, "C8": -0.09, "C11": -0.07, "C14": -0.06, "C18": 0.54, "O19": -1.11, "C20": -0.06, "C22": 0.55, "C23": 0.02, "O27": -1.12}, "work_function_eV": {"the_layer_alone": 4.65, "with_it": 3.98}, "wavenumbers_cm-1": "143i 35 43 46 72 82 98 113 129 138 151 159 179 197 218 239 253 268 292 323 358 385 394 406 428 461 487 507 554 643 676 683 704 727 781 798 801 807 873 893 906 918 933 955 959 964 979 998 1004 1138 1182 1185 1222 1231 1257 1271 1348 1350 1390 1401 1408 1416 1417 1483 1495 1529 1580 2898 2953 3001 3005 3010 3023 3032 3066 3079 3082 3085 3101 3109 3163", "structure_Å": "Rh1 0.00 0.00 4.93; C2 0.91 1.91 5.38; H3 1.93 1.77 5.75; H4 0.82 2.60 4.54; C5 -0.20 1.68 6.21; H6 -1.16 2.13 5.97; H7 -0.08 1.37 7.25; C8 1.92 -0.91 5.26; H9 2.76 -0.23 5.09; H10 1.95 -1.83 4.68; C11 1.18 -0.87 6.45; H12 0.64 -1.75 6.79; H13 1.44 -0.15 7.23; C14 -3.88 0.82 5.50; H15 -3.87 1.89 5.32; H16 -4.81 0.65 3.72; H17 -4.67 0.40 6.12; C18 -2.85 0.03 5.06; O19 -1.91 0.59 4.24; C20 -2.81 -1.39 5.32; H21 -3.64 -1.78 5.91; C22 -1.80 -2.26 5.01; C23 -1.82 -3.68 5.47; H24 -1.60 -4.37 4.63; H25 -1.02 -3.84 6.21; H26 -2.79 -3.96 5.91; O27 -0.67 -1.91 4.35; Zn(l) 0.68 0.38 2.20; Zn(l) -4.85 0.36 2.14; Zn(l) -2.10 0.38 2.19; Zn(l) -0.71 -2.04 2.21"}}, "notes": ["Rh(C2H4)2(acac)* is bound differently on the clean face (Rh to 2 Rh; C to 1 Rh (×3); O to 1 Rh (×2)), so the two faces' values are of unlike states.", "Rh(C2H4)2(acac)* is taken as it lands from the gas, with no full bond from its Rh to the slab. A form with one may be much lower, and may be the one in which it lands on another face.", "In RPBE the reactant lies above the free molecule at this structure, so barriers and rates from that state mean little there."], "doubts": ["Some of these results are doubtful; see the notes after them."], "notes_on_the_results": {"doubts": ["On PET-MAD 12 of 112 starts of Rh(C2H4)2(acac)* on the clean face broke up, so it may split as it lands. Its state is only the lowest that stayed whole."]}, "run_times": ["a search for a fragment's layers with the learned potential PET-MAD (133 atoms): 1,267 s on 16 vCPUs (AMD EPYC).", "anneals by molecular dynamics, and relaxations with a learned potential, and not DFT (125 atoms): 46 s on one shared H100.", "relaxations with a learned potential, and not DFT (125 atoms): 1 s on one shared H100.", "rev-vdW-DF2 relaxation of a slab in our DFT code, 2 runs (125 atoms): 81 to 326 s each on 16 vCPUs (AMD EPYC, Intel Xeon).", "rev-vdW-DF2 single point on a slab in our DFT code, with a search for lower electronic states, 2 runs (125 atoms): 76 to 1,371 s each on 16 vCPUs (AMD EPYC, Intel Xeon).", "a search for a fragment's poses with the learned potential PET-MAD (152 atoms): 2,885 s on 16 vCPUs (Intel Xeon).", "a search for a step's saddles with the learned potential PET-MAD (152 atoms): 2,893 s on 16 vCPUs (Intel Xeon).", "rev-vdW-DF2 search for a saddle and its ends in our DFT code, with the learned potential PET-MAD choosing the steps (152 atoms): 4,556 s on 16 vCPUs (Intel Xeon).", "a run of our DFT code that needed more memory, 2 runs (125 to 152 atoms): 461 to 767 s each on 16 vCPUs (Intel Xeon).", "rev-vdW-DF2 single point on a slab in our DFT code, with a search for lower electronic states, 2 runs (125 to 152 atoms): 651 to 748 s each on 32 vCPUs (AMD EPYC).", "r²SCAN+rVV10 single point on a slab in our DFT code, with a search for lower electronic states, 2 runs (125 to 152 atoms): 414 to 525 s each on 16 vCPUs (AMD EPYC).", "optB88-vdW single point on a slab in our DFT code, with a search for lower electronic states, 2 runs (125 to 152 atoms): 171 to 264 s each on 16 vCPUs (AMD EPYC, Intel Xeon).", "RPBE single point on a slab in our DFT code, with a search for lower electronic states, 2 runs (125 to 152 atoms): 95 to 115 s each on 16 vCPUs (AMD EPYC).", "rev-vdW-DF2 force constants of an adsorbate by finite differences in our DFT code, 5 runs (152 atoms): 1,424 to 3,108 s each on 16 vCPUs (AMD EPYC, Intel Xeon)."]}